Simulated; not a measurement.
{"formula": "SrCuScS3", "space_group": "P2_1/m", "property": "band gap", "method": {"name": "HSE06, without phonons or spin–orbit coupling, but for the values that name the coupling", "program": "dft", "known_error": "In our tests on 80 compounds of Cu or Ag, HSE06 missed the measured gap by 0.35 eV on average, and was usually too narrow."}, "notes": ["Coordinates of k are in the reciprocal axes of the conventional cell."], "caution": "The crystal's structure or ground state is in some doubt; see the notes after the results.", "values": {"band_gap_eV": 1.48, "gap_type": "indirect, but nearly direct", "valence_top_at": "Γ", "conduction_bottom_at": "zone-boundary point k = (0, 0, 0.5)", "least_direct_gap_eV": 1.49, "least_direct_gap_at": "Γ", "band_gap_with_spin_orbit_eV": 1.47}, "measured": ["Measured on SrScCuS3 (Cmcm): band gap 2.24 eV (powder, diffuse reflectance)."], "structure": {"cell": {"a": 7.958, "b": 3.818, "c": 8.545, "beta": 105.77}, "sites": [["Sr", "2e", 0.2007, 0.25, 0.2438], ["Cu", "2e", 0.0856, 0.25, 0.5907], ["Sc", "2e", 0.6751, 0.25, 0.1612], ["S", "2e", 0.1097, 0.25, 0.8647], ["S", "2e", 0.5509, 0.25, 0.8436], ["S", "2e", 0.7725, 0.25, 0.4728]], "relaxed_in": "r²SCAN", "starting_structure": "a calculated one from the Open Quantum Materials Database"}, "ground_state": {"method": "r²SCAN", "program": "dft", "energy_above_hull_meV_per_atom": 16, "band_gap_eV": 0.71, "magnetic_order": "none"}, "notes_on_the_results": {"notes": ["The gap with spin–orbit coupling is HSE06's, less the 0.01 eV that the coupling takes from the gap in r²SCAN on this structure.", "The remaining notes are on the crystal's structure and ground state.", "The crystal lies 16 meV per atom above another structure of this formula, one from Alexandria in space group Cmcm."]}, "run_times": {"this_property": ["HSE06 single point with band energies (12 atoms, 70 k-points, bands at 3 k-points): 33 s on 16 vCPUs (AMD EPYC).", "r²SCAN+SOC single point with band energies (12 atoms, 60 k-points, with a search for the band edges over many further k-points): 14 s on 16 vCPUs (AMD EPYC).", "Together these used 13 vCPU-minutes.", "Of these, the runs added for a study of the band edges with spin–orbit coupling (methods run: r²SCAN+SOC) used 3.7 vCPU-minutes.", "A calculation may also rest on runs that weren't added for it."]}}